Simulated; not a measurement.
{"formula": "Cs2TeBr6", "space_group": "Fm-3m", "property": "surface energy and band edges", "of": {"face": "(3 3 1)", "termination": "2 Br (out of CsBr3), with CsBr (out of CsBr3) at 1.25 Å and Te at 1.87 Å beneath it as cut"}, "method": {"name": "r²SCAN+rVV10 on a slab, with HSE06 for the band edges that are marked so", "program": "dft", "known_error": "In our tests on ten faces, ionisation energies were on average 0.4 eV off in HSE06 and 0.8 in r²SCAN, and up to 1.1 and 1.7 too low (MgO), and seven faces' affinities 0.3 and 0.4 eV off on average, and up to 0.9 and 1.2; the surface energy is untested."}, "notes": ["The cut isn't flat, but goes round some atoms.", "The cut breaks 14.0 Cs–Br (3.84 Å) bonds per nm², for the two new faces together.", "The slab is bare and stoichiometric. A learned potential (PET-OMat) chose its cut and starting positions, from which r²SCAN+rVV10 relaxed it, with its middle held. A reconstruction may have been missed.", "The values leave out spin–orbit coupling.", "The remaining notes are on the crystal's structure and ground state.", "The gap of a halide in r²SCAN+rVV10 is typically 25 to 35% too narrow, by our tests."], "values": {"surface_energy_J_per_m2": 0.19, "ionisation_energy_eV": 6.38, "electron_affinity_eV": 4.29, "ionisation_energy_hse06_eV": 6.62, "electron_affinity_hse06_eV": 4.11, "gap_at_face_eV": 2.1, "tensile_surface_stress_averaged_over_directions_N_per_m": 0.0, "outer_atoms_move_out_from_slab_middle_A": {"Br": -0.03}}, "structure": {"cell": {"a": 10.866}, "sites": [["Cs", "8c", 0.25, 0.25, 0.25], ["Te", "4a", 0, 0, 0], ["Br", "24e", 0.2499, 0, 0]], "relaxed_in": "r²SCAN+rVV10", "starting_structure": "a measured one from the Crystallography Open Database", "slab": {"atoms": 72, "thickness_A": 19.9, "surface_cell": {"a": 7.68, "b": 17.18, "gamma": 77.1}}}, "ground_state": {"method": "r²SCAN+rVV10", "program": "dft", "energy_above_hull_meV_per_atom": 0, "magnetic_order": "none"}, "run_times": {"this_property": ["The learned potential PET-OMat, first guess at the structure, which DFT may not use (9 atoms): 10 s on 4 vCPUs (AMD EPYC).", "The learned potential PET-OMat, screening and relaxations of candidate slabs, 3 runs (at most 128 atoms): from 45 s (1 face) to 5.2 min (7 faces) on 16 vCPUs, summing to 6.9 min.", "r²SCAN+rVV10 relaxation in a fixed cell, 6 runs (cell with vacuum): from 13 s (18 atoms, 9 k-points, 5 steps) to 46 s (72 atoms, 3 k-points, 5 steps) on 16 vCPUs, summing to 2.8 min.", "r²SCAN+rVV10 single point, 8 runs: from 8 s (9 atoms, 36 k-points) to 41 s (27 atoms, 6 k-points, cell with vacuum) on 4 vCPUs (Intel Xeon), summing to 3.0 min.", "r²SCAN+rVV10 single point, 4 runs (cell with vacuum): from 15 s (45 atoms, 2 k-points) to 50 s (72 atoms, 9 k-points) on 16 vCPUs (AMD EPYC), summing to 1.9 min.", "r²SCAN+rVV10 single point with band energies, 3 runs (cell with vacuum): from 14 s (27 atoms, 9 k-points, bands at 7 k-points) to 95 s (72 atoms, 9 k-points, bands at 15 k-points) on 16 vCPUs (AMD EPYC), summing to 2.4 min.", "r²SCAN+rVV10 single point with band energies (9 atoms, 3×3×3 k-mesh, bands at 1 k-point): 5 s on 4 vCPUs (Intel Xeon).", "HSE06 single point with band energies (9 atoms, 3×3×3 k-mesh, bands at 2 k-points): 13 s on 16 vCPUs (AMD EPYC).", "HSE06 single point, 3 runs (cell with vacuum): from 19 s (18 atoms, 4 k-points) to 1.7 min (45 atoms, 2 k-points) on 16 vCPUs (AMD EPYC), summing to 2.9 min.", "Together these used 4.8 vCPU-hours.", "These runs were for 3 cuts of its faces together."]}}